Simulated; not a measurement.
{"formula": "Sr2CaAu", "space_group": "Cmcm", "property": "relaxed structure and formation energy", "method": {"name": "r²SCAN", "program": "dft", "known_error": "On alloys and other crystals with few anions or none in our tests, it missed measured formation enthalpies by 0.05 eV per atom and volumes by 1.5% on average. Its competing phases and elements may have used any of our builds. Put on one zero, their energies agreed within 0.13 meV per atom in nine of ten, but about one magnetic run in fifty ended in another state."}, "notes": ["A learned potential took the relaxation's first steps, and DFT finished it. No distortion of lower symmetry was looked for, except any that an order of spins or orbitals brings, so the crystal may be unstable against one.", "The values with spin–orbit coupling rest on a further run, with no atom moved. All the others leave it out.", "The hull is built from a list of measured and predicted phases of these elements, in the same method. Most of those were relaxed by a learned potential and then loosely by DFT, which in a few left the potential's cell as it was.", "In our tests the cohesive energies of 22 transition metals missed by 0.4 eV per atom on average, and a compound carries its elements' errors in proportion.", "The states at the Fermi level are averaged over about 0.1 eV.", "The formation energy is relative to fcc Sr (ferromagnetic in r²SCAN, unlike the real metal; the moments lower that metal by about 8 meV per Sr atom), fcc Ca and fcc Au."], "structure": {"cell": {"a": 4.222, "b": 14.047, "c": 10.41}, "sites": [["Sr", "8f", 0, 0.1425, 0.0683], ["Ca", "4c", 0, 0.4122, 0.25], ["Au", "4c", 0, 0.76, 0.25]], "relaxed_in": "r²SCAN", "before_relaxation": {"source": "a calculated one from the Alexandria database", "space_group": "Cmcm", "cell": {"a": 4.223, "b": 13.969, "c": 10.43}, "sites": [["Sr", "8f", 0, 0.1412, 0.0662], ["Ca", "4c", 0, 0.4158, 0.25], ["Au", "4c", 0, 0.7596, 0.25]]}}, "values": {"formation_energy_eV_per_atom": -0.445, "energy_above_hull_meV_per_atom": 25, "cohesive_energy_eV_per_atom": 2.72, "band_gap_eV": 0.0, "states_at_fermi_level_per_eV_per_atom": 1.05, "unenhanced_sommerfeld_coefficient_mJ_per_K2_per_mol_of_atoms": 2.47, "density_g_per_cm3": 4.44, "volume_Å3_per_atom": 38.58, "magnetic_order": "none", "formation_energy_with_spin_orbit_eV_per_atom": -0.453, "band_gap_with_spin_orbit_eV": 0.0, "states_at_fermi_level_with_spin_orbit_per_eV_per_atom": 1.01, "dimensions_of_bonding": 3, "is_polar": false, "nearest_neighbours_Å": {"Ca–Au": 3.0, "Sr–Au": 3.28}, "neighbours": {"Sr": "3 Au (2 at 3.28 and 1 at 3.58 Å), 6 Sr at 3.78 to 4.25 Å and 5 Ca (2 at 4.00, 1 at 4.23 and 2 at 4.30 Å)", "Ca": "2 Au at 3.00 Å (89° apart) and 4 Sr at 4.00 Å", "Au": "2 Ca at 3.00 Å and 6 Sr (4 at 3.28 and 2 at 3.58 Å)"}, "lowest_mixture_of_other_formulas": [{"formula": "Sr5Au2", "space_group": "C2/c", "share_of_atoms": 0.525, "formation_energy_eV_per_atom": -0.513, "structure_is_by_analogy": true}, {"formula": "Ca5Au2", "space_group": "C2/c", "share_of_atoms": 0.35, "formation_energy_eV_per_atom": -0.573, "structure_is_from": "the Materials Project"}, {"formula": "Sr", "share_of_atoms": 0.125}], "energy_above_that_mixture_meV_per_atom": 25}, "notes_on_the_results": {"notes": ["Another structure of this formula, one from Alexandria in space group Pnma, lies 15 meV per atom below the crystal. That structure has a formation energy of −0.460 eV per atom and 38.4 Å³ per atom, and is listed with 16 atoms in its primitive cell. On its own mesh of k-points, that structure's gap is zero in r²SCAN.", "No moments survive from a start with parallel spins."]}, "run_times": {"relaxation_and_ground_state": ["The learned potential PET-MAD, first guess at the structure, which DFT may not use (8 atoms): 14 s on 4 vCPUs (AMD EPYC).", "r²SCAN single point, 3 runs (8 atoms): from 19 s (120 k-points, light settings) to 61 s (120 k-points, spin-polarised, light settings) on 4 vCPUs, summing to 1.9 min.", "r²SCAN relaxation, 2 runs (8 atoms): 12 s (144 k-points, 6 steps) and 26 s (288 k-points, 5 steps) on 16 vCPUs (Intel Xeon).", "r²SCAN single point with band energies (8 atoms, 160 k-points, bands at 160 k-points): 11 s on 16 vCPUs (AMD EPYC).", "r²SCAN single point with density of states (8 atoms, 81 k-points, 648-point k-mesh for the density of states): 17 s on 16 vCPUs (Intel Xeon).", "r²SCAN+SOC single point with density of states (8 atoms, 81 k-points, 648-point k-mesh for the density of states): 31 s on 16 vCPUs (AMD EPYC).", "Together these used 35 vCPU-minutes."]}}